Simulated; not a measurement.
{"formula": "EuMg2Bi2", "space_group": "P-3m1", "property": "magnetic ordering temperature, exchange couplings and magnons", "method": {"name": "r²SCAN+U (U = 5.4 eV on Eu) linear response, with a classical Monte Carlo", "program": "The DFT code and UppASD 6.0.2", "known_error": "It gave 0.5 to 2.9 times the measured one, and came within a quarter for none."}, "notes": ["The spins are turned slightly, with all the electrons free to relax, and the energy is mapped on E = −Σ J e·e over pairs of unit vectors, so a positive J favours parallel spins.", "The Curie–Weiss temperature is much rougher than an ordering temperature, and can have the wrong sign where couplings compete.", "A coupling's neighbours are the number of such pairs that an atom of its first site has, on average.", "With the same couplings, quantum spins S would have mean-field and Curie–Weiss temperatures (S + 1)/S times as large as these classical ones.", "The model leaves out the spins' dipolar energy, which matters where they order at a few kelvin.", "With a U the couplings and magnons may still be too strong. Classical spins order too low, which can hide that in the temperature.", "The values leave out spin–orbit coupling.", "The remaining notes are on the crystal's structure and ground state.", "r²SCAN can make the volume of a compound of divalent Eu 5% too small.", "r²SCAN puts europium's filled 4f states too high, so the real gap may be much wider than r²SCAN's.", "With spin–orbit coupling a gap in r²SCAN+rVV10 is usually too narrow, so it needn't be nearer the real one than the gap without.", "r²SCAN+rVV10 can choose the wrong magnetic order, or give one to a crystal that really has none."], "caution": "Some of these results are doubtful; see the notes after them.", "structure": {"cell": {"a": 4.773, "c": 7.8}, "sites": [["Eu", "1a", 0, 0, 0], ["Mg", "2d", "1/3", "2/3", 0.372], ["Bi", "2d", "1/3", "2/3", 0.7521]], "relaxed_in": "r²SCAN+rVV10", "starting_structure": "a measured one from the Crystallography Open Database"}, "values": {"neel_temperature_K": 3.3, "mean_field_temperature_K": 3.9, "curie_weiss_temperature_K": -2.7, "model_keeps_the_order": true, "magnon_bandwidth_meV": 0.38, "mean_spins_with_what_they_induce_μB": {"Eu": 7.01}, "chief_couplings": [{"pair": "Eu–Eu", "distance_Å": 4.77, "neighbours": 6, "spins": "parallel", "J_meV": 0.08}, {"pair": "Eu–Eu", "distance_Å": 7.8, "neighbours": 2, "spins": "opposed", "J_meV": 0.05}, {"pair": "Eu–Eu", "distance_Å": 8.27, "neighbours": 6, "spins": "parallel", "J_meV": -0.03}, {"pair": "Eu–Eu", "distance_Å": 9.14, "neighbours": 12, "spins": "opposed", "J_meV": -0.04}, {"pair": "Eu–Eu", "distance_Å": 9.55, "neighbours": 6, "spins": "parallel", "J_meV": -0.04}, {"pair": "Eu–Eu", "distance_Å": 11.37, "neighbours": 6, "spins": "opposed", "J_meV": -0.28}, {"pair": "Eu–Eu", "distance_Å": 11.37, "neighbours": 6, "spins": "opposed", "J_meV": 0.0}]}, "measured": ["The measured magnetic order is antiferromagnetic, in an A-type pattern, with k = (0, 0, 1/2), at 4 K, by neutron diffraction, on a single crystal (Pakhira et al., arXiv:2009.06880, 2020).", "The measured Néel temperature is 6.7 K, by magnetic susceptibility, on a single crystal (Pakhira et al., arXiv:2004.03753, 2020).", "The measured Weiss temperature is 1.31 ± 0.13 K, a mean over directions, from the magnetic susceptibility, on a single crystal (Pakhira et al., arXiv:2004.03753, 2020).", "A real order can be non-collinear, or repeat over a longer distance than any of the few arrangements that are calculated.", "A measured Weiss temperature is the intercept of a fit, and depends on the range that is fitted and on the crystal field as well as on the exchange."], "ground_state": {"method": "r²SCAN+rVV10", "program": "dft", "energy_above_hull_meV_per_atom": 0, "magnetic_order": "antiferromagnetic"}, "notes_on_the_results": {"notes": ["Europium's couplings are weak, so they can be sensitive to the PAW data, to the U, and to the orbitals on which that acts, which here are orthogonalised pseudo-atomic ones.", "In this calculation it is an insulator.", "All of one atom's couplings add up to: Eu +1.01 meV. In such a sum each counts as positive where it favours this order. The model fades them out between 7 and 14 Å, and each sum is of the faded ones, though the chief couplings are given whole. In the model, parallel spins lie 0.86 meV per spin above this order, with the structure held.", "In the model this order is stable against every small turn, so no spiral, canting or other order lies lower.", "The order's stiffness depends on distant couplings, which fade out of the model between 7 and 14 Å, so the Monte Carlo's figure is rough.", "The magnons are from linear spin-wave theory without anisotropy, and long waves travel at 0.29 km/s in the fastest direction and 0.16 in the slowest. But the long waves depend too much on distant couplings for that to be given as a value.", "The response is on a k-mesh of 144 points, with a smearing of 0.05 eV."]}, "run_times": {"this_property": ["r²SCAN+U single point (10 atoms, 72 k-points, spin-polarised, light settings): 13 s on 4 vCPUs (AMD EPYC).", "r²SCAN+U single point with exchange couplings (10 atoms, 144 k-points, spin-polarised): 2.0 min on 16 vCPUs (AMD EPYC).", "UppASD, classical Heisenberg Monte Carlo temperature scan with the model's ground state and spin waves (2 spins and 68 couplings per cell, supercells of some thousands of spins): 1.9 min on 2 vCPUs (AMD EPYC).", "Together these used 37 vCPU-minutes."]}}